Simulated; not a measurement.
{"formula": "K2AgEuCl6", "space_group": "R-3m", "property": "Bader charges", "method": {"name": "r²SCAN+rVV10, with Bader's analysis of the density", "program": "our DFT code", "known_error": "In our tests on over 100 crystals, our DFT code's and VASP's mean charges of an element differed by 0.01 e in the median, and by about 0.3 e at most, in perchlorates, where our DFT code's match a calculation with all the electrons."}, "notes": ["A Bader charge is not an oxidation state: in a salt it's usually smaller, and in an alloy it also counts how the atoms share the space.", "Our own script averages the atoms' charges, and gives any maximum of the density on a bond between two like atoms of a non-metal or metalloid to those atoms.", "Electrons between the atoms, as in an electride, count as an atom's unless the density has a maximum there.", "The remaining notes are on the crystal's structure and ground state.", "r²SCAN can make the volume of a compound of divalent Eu 5% too small. It also binds trivalent Eu too weakly, by about 0.6 eV for each Eu atom beyond its usual error, in our test against measurement."], "caution": "The crystal's structure or ground state is in some doubt; see the notes after the results.", "structure": {"cell": {"a": 7.525, "c": 18.257}, "sites": [["K", "6c", 0, 0, 0.2313], ["Ag", "3a", 0, 0, 0], ["Eu", "3b", 0, 0, 0.5], ["Cl", "18h", 0.1618, 0.8382, 0.0859]], "relaxed_in": "r²SCAN+rVV10", "starting_structure": "a calculated one from the Materials Project"}, "values": {"mean_charges_e": {"K": 0.91, "Ag": 0.73, "Eu": 1.89, "Cl": -0.74}, "mean_basin_volumes_Å3": {"K": 25.6, "Ag": 17.3, "Eu": 16.9, "Cl": 34.8}}, "ground_state": {"method": "r²SCAN+rVV10", "program": "our DFT code", "energy_above_hull_meV_per_atom": 83, "magnetic_order": "ferromagnetic", "kind_of_order_is_decided_in_this_method": false}, "notes_on_the_results": {"notes": ["The remaining notes are on the crystal's structure and ground state.", "The crystal's relaxation began in space group Fm-3m with 10 atoms in the primitive cell, and didn't keep that symmetry.", "Its Eu has a moment of about 6 μB, which marks it as trivalent, or nearly so. The real trivalent ion has no moment in its ground state, since its orbital moment, which is left out here, cancels its spin. r²SCAN+rVV10 also puts its one empty majority-spin 4f level at or just above the Fermi level, which closes any real gap or makes it far too narrow.", "The magnetic order is undecided, since the lowest states are too close to rank with confidence.", "r²SCAN puts europium's filled 4f states too high, which often closes a gap, and then makes its magnetic order unreliable. In that functional the crystal's electrons nearly fill whole bands, so the real one may well be a semiconductor.", "r²SCAN+rVV10 can choose the wrong magnetic order in a metal."]}, "run_times": {"this_property": ["Our DFT code, r²SCAN+rVV10 single point with Bader charges (10 atoms, 7×7×7 k-mesh, spin-polarised): 30 s on 16 vCPUs (Intel Xeon)."]}}